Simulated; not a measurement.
{"formula": "CsNpV2O8", "space_group": "C2/m", "property": "relaxed structure and formation energy", "method": {"name": "r²SCAN", "program": "dft", "known_error": "On compounds of Pa to Cm in our tests, with or without rVV10, it missed over 50 measured formation enthalpies by 0.07 to 0.08 eV per atom and 147 volumes by 2.2% on average."}, "notes": ["The values with spin–orbit coupling rest on a further run, with no atom moved and the spins started along c. All the others leave it out. With Pa to Cm we haven't tested the coupling's effect on the formation energy against measurement, and it can differ much between functionals and between programs.", "The hull is built from a list of measured and predicted phases of these elements, in the same method. Most of those were relaxed by a learned potential and then loosely by DFT, which in a few left the potential's cell as it was.", "In our tests the cohesive energies of 22 transition metals missed by 0.4 eV per atom on average, and a compound carries its elements' errors in proportion.", "In our tests the cohesive energies of Th to Cm missed by up to 1 eV per atom.", "A label such as O1 counts that element's sites, in the structure's order.", "The formation energy is relative to bcc Cs, α-Np, bcc V and O₂ molecules.", "Our list of phases has no other structure of this formula, so none was compared.", "A partly filled 5f shell has several states in r²SCAN, and a calculation can end in one that is up to 0.1 eV per atom above the lowest, with another gap and another ranking of the magnetic orders.", "The moments on neptunium are the spins alone, without the orbital moment, which opposes the spin and is usually as large or larger. The real moments on neptunium, and their order, may be quite different, or they may vanish.", "Neptunium has no stable isotope, so this crystal is radioactive.", "r²SCAN can choose the wrong magnetic order, or give one to a crystal that really has none."], "caution": "Some of these results are doubtful; see the notes after them.", "structure": {"cell": {"a": 10.079, "b": 5.777, "c": 8.281, "beta": 89.17}, "sites": [["Cs", "2a", 0, 0, 0], ["Np", "2c", 0, 0, 0.5], ["V", "4i", 0.3328, 0, 0.723], ["O", "4i", 0.1717, 0, 0.6575], ["O", "4i", 0.3327, 0, 0.9176], ["O", "8j", 0.0836, 0.2508, 0.3469]], "relaxed_in": "r²SCAN", "before_relaxation": {"source": "a calculated one from the Alexandria database", "space_group": "C2/m", "cell": {"a": 9.893, "b": 5.909, "c": 8.681, "beta": 91.93}, "sites": [["Cs", "2a", 0, 0, 0], ["Np", "2c", 0, 0, 0.5], ["V", "4i", 0.3523, 0, 0.7086], ["O", "4i", 0.1961, 0, 0.6001], ["O", "4i", 0.3238, 0, 0.8947], ["O", "8j", 0.0544, 0.2524, 0.3365]]}}, "values": {"formation_energy_eV_per_atom": -2.764, "energy_above_hull_meV_per_atom": 10, "cohesive_energy_eV_per_atom": 5.86, "band_gap_eV": 0.8, "gap_is_direct": true, "least_direct_gap_eV": 0.8, "density_g_per_cm3": 4.13, "volume_Å3_per_atom": 20.09, "magnetic_order": "ferromagnetic", "kind_of_order_is_decided_in_this_method": false, "net_moment_μB_per_formula_unit": 2.0, "formation_energy_with_spin_orbit_eV_per_atom": -2.778, "band_gap_with_spin_orbit_eV": 0.72, "dimensions_of_bonding": 3, "is_polar": false, "nearest_neighbours_Å": {"V–O": 1.61, "Np–O": 2.09, "Cs–O": 3.3}, "neighbours": {"Cs": "12 O at 3.30 to 3.42 Å", "Np": "6 O (4 at 2.09 and 2 at 2.18 Å) [NpO₆ octahedron]", "V": "4 O (1 at 1.61, 1 at 1.72 and 2 at 1.76 Å) [VO₄ tetrahedron]", "O1": "1 V at 1.72 Å, 1 Np at 2.18 Å and 1 Cs at 3.30 Å", "O2": "1 V at 1.61 Å and 3 Cs (1 at 3.41 and 2 at 3.42 Å)", "O3": "1 V at 1.76 Å, 1 Np at 2.09 Å and 1 Cs at 3.34 Å"}, "shortest_distances_of_other_pairs_Å": {"Np–V": 3.81}, "lowest_mixture_of_other_formulas": [{"formula": "Cs3V5O14", "space_group": "P31m", "share_of_atoms": 0.458, "formation_energy_eV_per_atom": -2.556, "structure_is_by_analogy": true}, {"formula": "Np2O5", "space_group": "C2/c", "share_of_atoms": 0.292, "formation_energy_eV_per_atom": -3.315, "structure_is_from": "the Materials Project"}, {"formula": "CsV3O8", "space_group": "P2_1/m", "share_of_atoms": 0.25, "formation_energy_eV_per_atom": -2.54, "structure_is_from": "the Materials Project"}], "energy_above_that_mixture_meV_per_atom": 10}, "notes_on_the_results": {"notes": ["DFT reaches this structure both by itself and after a learned potential has taken the relaxation's first steps. No distortion of lower symmetry was looked for, except any that an order of spins or orbitals brings, so the crystal may be unstable against one.", "A run with spin–orbit coupling can settle in several states, so it was started both afresh and from the saved density of a run without the coupling. The start from the density gives the values with the coupling, since it ended 23 meV per Np atom below the fresh start, which had a gap of 0.73 eV. These starts can't rule out a still lower state. Each run that read the density was on the DFT code, and its time includes a repeat of the run that saved it.", "The crystal's relaxation moved far from the starting structure.", "Through its 6 O, Np shares corners with 6 V. Through its 4 O, V shares corners with 3 Np. That count leaves out Cs.", "The magnetic order is undecided, since the lowest states are too close to rank with confidence.", "The band gap is direct, at Γ. Both edges of the gap belong to the majority spin. The conduction bands are as low at the zone-boundary point k = (0, 0, 0.5), to within 0.01 eV. r²SCAN puts the filled 5f levels of neptunium too high and the empty ones too low, so the real gap may be much wider than r²SCAN's, as it was by 1.5 to 2 eV in our tests of three dioxides. Here k is in the reciprocal axes of the conventional cell."]}, "run_times": {"relaxation_and_ground_state": ["The learned potential PET-OMat, first guess at the structure, which DFT may not use (12 atoms): 8 s on 4 vCPUs (Intel Xeon).", "r²SCAN single point, 13 runs (12 atoms): from 9 s (48 k-points, light settings) to 60 s (48 k-points, spin-polarised) on 4 vCPUs (Intel Xeon), summing to 8.5 min.", "r²SCAN single point, 30 runs (spin-polarised): from 10 s (24 atoms, 32 k-points, light settings) to 3.7 min (12 atoms, 192 k-points) on 16 vCPUs, summing to 23 min.", "r²SCAN relaxation, 13 runs (spin-polarised): from 31 s (12 atoms, 180 k-points, 2 steps) to 20 min (48 atoms, 24 k-points, 22 steps) on 16 vCPUs, summing to 52 min.", "r²SCAN single point with band energies, 3 runs (12 atoms, spin-polarised): from 20 s (192 k-points, bands at 22 k-points) to 52 s (192 k-points, bands at 154 k-points) on 16 vCPUs, summing to 96 s.", "r²SCAN+SOC single point with band energies (12 atoms, 64 k-points, bands at 17 k-points): 84 s on 16 vCPUs (Intel Xeon).", "r²SCAN+SOC single point with band energies (12 atoms, 64 k-points, bands at 17 k-points): 6.6 min on 4 vCPUs (Intel Xeon).", "Together these used 22 vCPU-hours."]}}